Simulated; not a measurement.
{"formula": "C6H12N6O8Pt", "space_group": "P2_1/c", "property": "orbital make-up of the electronic states", "method": {"name": "r²SCAN+rVV10, with Löwdin's projections of the states", "program": "our DFT code", "known_error": "In our tests on 61 crystals, our DFT code and VASP agreed within 0.05 eV on a centre and 1 point on a share nine times in ten, but another choice of orbitals often changes a share by 10 to 60% of itself, and typically moves a centre by 0.1 eV, or by 0.3 for an early metal's d and 0.7 for a metal's p."}, "notes": ["Our DFT code projects the states on free atoms' orbitals, made orthogonal by Löwdin's method, and our own script averages over energy, so counts and shares are approximate.", "A shell's centre is the mean energy of the middle 80% of its filled states, over all its element's atoms, and its marks are the means around their 10% and 90% points. Its count includes its share of the bonds, so a formally empty shell has one too.", "Energies are from the valence-band top, and states are counted down to −12 eV. A shell may have gaps between its marks, so its centre is a mean and needn't be a level. Weight in a distant band can pull a mark far out, and the centre too.", "The shares of the highest filled and the lowest empty state are means over any states that are degenerate with them. Those within 0.3 eV can differ, since a flatter band nearby can outweigh that state.", "The rest of the states lies in shells that aren't named, such as most elements' outer s, or in no orbital, as between the atoms. Most metals' empty p shells aren't projected on, so their neighbours' counts and shares take in part of that weight.", "These states are calculated without spin–orbit coupling, which would split Pt 5d.", "The remaining notes are on the crystal's structure and ground state.", "With spin–orbit coupling a gap in r²SCAN+rVV10 is usually too narrow, so it needn't be nearer the real one than the gap without."], "caution": "Some of these results are doubtful; see the notes after them.", "structure": {"cell": {"a": 3.376, "b": 14.517, "c": 12.215, "beta": 97.86}, "sites": [["Pt", "2a", 0, 0, 0], ["C", "4e", 0.009, 0.0828, 0.7942], ["C", "4e", 0.1337, 0.5182, 0.2809], ["C", "4e", 0.4199, 0.1926, 0.4922], ["O", "4e", 0.0115, 0.1381, 0.719], ["O", "4e", 0.1066, 0.602, 0.6114], ["O", "4e", 0.1117, 0.5704, 0.3651], ["O", "4e", 0.2394, 0.5437, 0.1933], ["N", "4e", 0.329, 0.105, 0.5113], ["N", "4e", 0.3903, 0.2441, 0.0694], ["N", "4e", 0.4692, 0.7157, 0.1046], ["H", "4e", 0.2191, 0.0896, 0.5825], ["H", "4e", 0.3068, 0.2351, 0.6418], ["H", "4e", 0.2668, 0.0624, 0.4459], ["H", "4e", 0.3548, 0.7205, 0.6134], ["H", "4e", 0.3857, 0.6638, 0.1526], ["H", "4e", 0.5297, 0.1826, 0.0679]], "relaxed_in": "r²SCAN+rVV10", "starting_structure": "a measured one from the Crystallography Open Database"}, "values": {"filled_shells": {"Pt 5d": {"electrons_per_atom": 8.4, "centre_eV": -2.27, "lower_mark_eV": -6.8, "upper_mark_eV": -0.9}, "C 2p": {"electrons_per_atom": 1.6, "centre_eV": -7.49, "lower_mark_eV": -10.1, "upper_mark_eV": -4.6}, "O 2p": {"electrons_per_atom": 4.6, "centre_eV": -5.31, "lower_mark_eV": -9.2, "upper_mark_eV": -2.3}, "N 2p": {"electrons_per_atom": 3.8, "centre_eV": -6.29, "lower_mark_eV": -10.4, "upper_mark_eV": -2.2}, "H 1s": {"electrons_per_atom": 0.4, "centre_eV": -8.71, "lower_mark_eV": -10.5, "upper_mark_eV": -7.1}}, "shares_within_0.3_eV_of_the_valence_band_top_percent": {"Pt 5d": 79, "O 2p": 8, "the rest": 12}, "shares_within_0.3_eV_of_the_conduction_band_bottom_percent": {"O 2p": 47, "C 2p": 45, "H 1s": 1, "N 2p": 1, "the rest": 6}, "shares_of_the_highest_filled_state_percent": {"Pt 5d": 81, "O 2p": 8, "the rest": 11}, "shares_of_the_lowest_empty_state_percent": {"O 2p": 47, "C 2p": 40, "H 1s": 3, "N 2p": 1, "the rest": 10}}, "ground_state": {"method": "r²SCAN+rVV10", "program": "our DFT code", "energy_above_hull_meV_per_atom": 94, "magnetic_order": "none"}, "notes_on_the_results": {"notes": ["What a shell has below the lowest energy that is counted, as in the 2s bands of N, O and F, is left out, so its count can be short. That limit may run through a band here, so the marks and centres of C 2p, N 2p and H 1s may depend on it.", "The remaining notes are on the crystal's structure and ground state.", "Its volume ends 8% smaller than in the measured structure from which it began. The calculation leaves out thermal and zero-point expansion.", "The ground state's band edges weren't searched for again with spin–orbit coupling, so its gap with that may be too wide.", "In our tests on crystals of molecules, so narrow a gap in r²SCAN+rVV10 was typically 25 to 40% narrower than HSE06's."]}, "run_times": {"this_property": ["Our DFT code, r²SCAN+rVV10 single point with density of states (66 atoms, 72 k-points, 340-point k-mesh for the density of states): 69 s on 16 vCPUs (AMD EPYC)."]}}